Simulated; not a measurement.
{"series": "Responses to fields and strains: AlN with 4 X on cation sites and 4 Si on cation sites, in a cell of 48 formula units, as a film at -1% strain", "what_changes": "the element X", "about": "These values are gathered from the members' own records, and the series may have further members that aren't given here. A pair of members is compared in the methods that have both. The methods disagree on it if two put it in opposite orders, each by more than any stated margin, and it's otherwise too close to tell if one is within that margin. Signs are counted likewise. A percentage is null where the mean size is within the margin. Agreement between methods doesn't show that they're right.", "quantities": [{"quantity": "the wurtzite phase's static permittivity along c", "methods_and_checks": ["DFT, for one domain at 0 K, from structures that the learned potential PET-MAD proposed. Each functional has its own relaxations. Against measurements, the static permittivity of stress-free cells in r²SCAN+rVV10 had errors of −35 to +15% (9 values) in AlN and its alloys."], "members": [{"member": "Mg", "r²SCAN+rVV10": 9.14, "r²SCAN": 9.17, "PBEsol": 9.79, "LDA": 9.53}, {"member": "Ca", "r²SCAN+rVV10": 9.79, "r²SCAN": 9.81, "PBEsol": 10.47, "LDA": 10.24}, {"member": "Zn", "r²SCAN+rVV10": 9.36, "r²SCAN": 9.4, "PBEsol": 10.02, "LDA": 9.74}], "agreement": {"margin": 0.05, "all methods": {"on_each_member's_sign": {"agree": 3, "disagree": 0}, "on_each_pair's_order": {"agree": 3, "disagree": 0}}, "r²SCAN against r²SCAN+rVV10": {"on_each_member's_sign": {"agree": 3, "disagree": 0}, "on_each_pair's_order": {"agree": 3, "disagree": 0}, "mean_difference": 0.03, "mean_absolute_difference_as_percent_of_the_mean_size": 0.3, "mean_absolute_difference_in_changes_between_members_as_percent_of_their_mean_size": 3.1}, "PBEsol against r²SCAN+rVV10": {"on_each_member's_sign": {"agree": 3, "disagree": 0}, "on_each_pair's_order": {"agree": 3, "disagree": 0}, "mean_difference": 0.663, "mean_absolute_difference_as_percent_of_the_mean_size": 7.0, "mean_absolute_difference_in_changes_between_members_as_percent_of_their_mean_size": 4.6}, "LDA against r²SCAN+rVV10": {"on_each_member's_sign": {"agree": 3, "disagree": 0}, "on_each_pair's_order": {"agree": 3, "disagree": 0}, "mean_difference": 0.407, "mean_absolute_difference_as_percent_of_the_mean_size": 4.3, "mean_absolute_difference_in_changes_between_members_as_percent_of_their_mean_size": 10.8}}}, {"quantity": "the wurtzite phase's e33, in C/m²", "methods_and_checks": ["DFT, for one domain at 0 K, from structures that the learned potential PET-MAD proposed. Each functional has its own relaxations. Against measurements, the constants e of stress-free cells in r²SCAN+rVV10 had errors of −13 to +24% (14 values) in AlN and its alloys."], "members": [{"member": "Mg", "r²SCAN+rVV10": 1.31, "r²SCAN": 1.26, "PBEsol": 1.38, "LDA": 1.44}, {"member": "Ca", "r²SCAN+rVV10": 1.32, "r²SCAN": 1.27, "PBEsol": 1.39, "LDA": 1.47}, {"member": "Zn", "r²SCAN+rVV10": 1.22, "r²SCAN": 1.17, "PBEsol": 1.29, "LDA": 1.36}], "agreement": {"margin": 0.015, "all methods": {"on_each_member's_sign": {"agree": 3, "disagree": 0}, "on_each_pair's_order": {"agree": 2, "disagree": 0, "too_close_to_tell": 1}}, "r²SCAN against r²SCAN+rVV10": {"on_each_member's_sign": {"agree": 3, "disagree": 0}, "on_each_pair's_order": {"agree": 2, "disagree": 0, "too_close_to_tell": 1}, "mean_difference": -0.05, "mean_absolute_difference_as_percent_of_the_mean_size": 3.9, "mean_absolute_difference_in_changes_between_members_as_percent_of_their_mean_size": 0.0}, "PBEsol against r²SCAN+rVV10": {"on_each_member's_sign": {"agree": 3, "disagree": 0}, "on_each_pair's_order": {"agree": 2, "disagree": 0, "too_close_to_tell": 1}, "mean_difference": 0.07, "mean_absolute_difference_as_percent_of_the_mean_size": 5.5, "mean_absolute_difference_in_changes_between_members_as_percent_of_their_mean_size": 0.0}, "LDA against r²SCAN+rVV10": {"on_each_member's_sign": {"agree": 3, "disagree": 0}, "on_each_pair's_order": {"agree": 2, "disagree": 0, "too_close_to_tell": 1}, "mean_difference": 0.14, "mean_absolute_difference_as_percent_of_the_mean_size": 10.9, "mean_absolute_difference_in_changes_between_members_as_percent_of_their_mean_size": 20.0}}}, {"quantity": "the wurtzite phase's d33 with its plane clamped, in pm/V", "methods_and_checks": ["DFT, for one domain at 0 K, from structures that the learned potential PET-MAD proposed. Each functional has its own relaxations. Against measurements, the constants d of stress-free cells in r²SCAN+rVV10 had errors of −22 to +28% (9 values) in AlN and its alloys."], "members": [{"member": "Mg", "r²SCAN+rVV10": 3.34, "r²SCAN": 3.23, "PBEsol": 3.81, "LDA": 3.81}, {"member": "Ca", "r²SCAN+rVV10": 3.71, "r²SCAN": 3.56, "PBEsol": 4.2, "LDA": 4.22}, {"member": "Zn", "r²SCAN+rVV10": 2.99, "r²SCAN": 2.89, "PBEsol": 3.41, "LDA": 3.41}], "agreement": {"margin": 0.05, "all methods": {"on_each_member's_sign": {"agree": 3, "disagree": 0}, "on_each_pair's_order": {"agree": 3, "disagree": 0}}, "r²SCAN against r²SCAN+rVV10": {"on_each_member's_sign": {"agree": 3, "disagree": 0}, "on_each_pair's_order": {"agree": 3, "disagree": 0}, "mean_difference": -0.12, "mean_absolute_difference_as_percent_of_the_mean_size": 3.6, "mean_absolute_difference_in_changes_between_members_as_percent_of_their_mean_size": 6.9}, "PBEsol against r²SCAN+rVV10": {"on_each_member's_sign": {"agree": 3, "disagree": 0}, "on_each_pair's_order": {"agree": 3, "disagree": 0}, "mean_difference": 0.46, "mean_absolute_difference_as_percent_of_the_mean_size": 13.7, "mean_absolute_difference_in_changes_between_members_as_percent_of_their_mean_size": 9.7}, "LDA against r²SCAN+rVV10": {"on_each_member's_sign": {"agree": 3, "disagree": 0}, "on_each_pair's_order": {"agree": 3, "disagree": 0}, "mean_difference": 0.467, "mean_absolute_difference_as_percent_of_the_mean_size": 13.9, "mean_absolute_difference_in_changes_between_members_as_percent_of_their_mean_size": 12.5}}}, {"quantity": "the wurtzite phase's thickness coupling kt², in %", "methods_and_checks": ["DFT, for one domain at 0 K, from structures that the learned potential PET-MAD proposed. Each functional has its own relaxations. Against measurements, the coupling of stress-free cells in r²SCAN+rVV10 had errors of −4 to +94% (7 values) in AlN and its alloys."], "members": [{"member": "Mg", "r²SCAN+rVV10": 5.1, "r²SCAN": 4.8, "PBEsol": 5.7, "LDA": 6.1}, {"member": "Ca", "r²SCAN+rVV10": 5.4, "r²SCAN": 4.9, "PBEsol": 5.9, "LDA": 6.4}, {"member": "Zn", "r²SCAN+rVV10": 4.2, "r²SCAN": 3.9, "PBEsol": 4.7, "LDA": 5.1}], "agreement": {"margin": 0.15, "all methods": {"on_each_member's_sign": {"agree": 3, "disagree": 0}, "on_each_pair's_order": {"agree": 2, "disagree": 0, "too_close_to_tell": 1}}, "r²SCAN against r²SCAN+rVV10": {"on_each_member's_sign": {"agree": 3, "disagree": 0}, "on_each_pair's_order": {"agree": 2, "disagree": 0, "too_close_to_tell": 1}, "mean_difference": -0.367, "mean_absolute_difference_as_percent_of_the_mean_size": 7.5, "mean_absolute_difference_in_changes_between_members_as_percent_of_their_mean_size": 16.7}, "PBEsol against r²SCAN+rVV10": {"on_each_member's_sign": {"agree": 3, "disagree": 0}, "on_each_pair's_order": {"agree": 3, "disagree": 0}, "mean_difference": 0.533, "mean_absolute_difference_as_percent_of_the_mean_size": 10.9, "mean_absolute_difference_in_changes_between_members_as_percent_of_their_mean_size": 8.3}, "LDA against r²SCAN+rVV10": {"on_each_member's_sign": {"agree": 3, "disagree": 0}, "on_each_pair's_order": {"agree": 3, "disagree": 0}, "mean_difference": 0.967, "mean_absolute_difference_as_percent_of_the_mean_size": 19.7, "mean_absolute_difference_in_changes_between_members_as_percent_of_their_mean_size": 8.3}}}, {"quantity": "the wurtzite phase's C33, in GPa", "methods_and_checks": ["DFT, for one domain at 0 K, from structures that the learned potential PET-MAD proposed. Each functional has its own relaxations. Against measurements, the stiffness of stress-free cells in r²SCAN+rVV10 had errors of −16 to +14% (19 values) in AlN and its alloys."], "members": [{"member": "Mg", "r²SCAN+rVV10": 391.0, "r²SCAN": 390.0, "PBEsol": 361.0, "LDA": 379.0}, {"member": "Ca", "r²SCAN+rVV10": 357.0, "r²SCAN": 356.0, "PBEsol": 331.0, "LDA": 347.0}, {"member": "Zn", "r²SCAN+rVV10": 409.0, "r²SCAN": 407.0, "PBEsol": 379.0, "LDA": 399.0}], "agreement": {"margin": 1.5, "all methods": {"on_each_member's_sign": {"agree": 3, "disagree": 0}, "on_each_pair's_order": {"agree": 3, "disagree": 0}}, "r²SCAN against r²SCAN+rVV10": {"on_each_member's_sign": {"agree": 3, "disagree": 0}, "on_each_pair's_order": {"agree": 3, "disagree": 0}, "mean_difference": -1.33, "mean_absolute_difference_as_percent_of_the_mean_size": 0.3, "mean_absolute_difference_in_changes_between_members_as_percent_of_their_mean_size": 1.9}, "PBEsol against r²SCAN+rVV10": {"on_each_member's_sign": {"agree": 3, "disagree": 0}, "on_each_pair's_order": {"agree": 3, "disagree": 0}, "mean_difference": -28.7, "mean_absolute_difference_as_percent_of_the_mean_size": 7.4, "mean_absolute_difference_in_changes_between_members_as_percent_of_their_mean_size": 7.7}, "LDA against r²SCAN+rVV10": {"on_each_member's_sign": {"agree": 3, "disagree": 0}, "on_each_pair's_order": {"agree": 3, "disagree": 0}, "mean_difference": -10.7, "mean_absolute_difference_as_percent_of_the_mean_size": 2.8, "mean_absolute_difference_in_changes_between_members_as_percent_of_their_mean_size": 3.8}}}]}